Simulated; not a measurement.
{"formula": "Ru2CrAl", "space_group": "P4/mmm", "property": "magnetic moments under pressure", "method": {"name": "r²SCAN, from cells of slightly less and more volume with the shape and atoms relaxed, at 0 K", "program": "dft", "known_error": "In our tests of r²SCAN on three strongly magnetic metals, the net moment's fall with pressure was within 12% of the measured one in two of them, but three times too small in YFe₂, and in 29 crystals whose d ln m/d ln V was 1 or more, another meta-GGA found no magnetic order in half, and typically differed by a factor of two in the rest."}, "notes": ["The remaining notes are on the crystal's structure and ground state.", "r²SCAN can give a metal moments that are too large, or that the real one lacks, and can choose the wrong order."], "caution": "The crystal's structure or ground state is in some doubt; see the notes after the results.", "values": {"log_moment_slope_with_log_volume": 2.67, "hydrostatic_bulk_modulus_GPa": 234}, "structure": {"cell": {"a": 2.951, "c": 6.018}, "sites": [["Ru", "2g", 0, 0, 0.2467], ["Cr", "1c", 0.5, 0.5, 0], ["Al", "1d", 0.5, 0.5, 0.5]], "relaxed_in": "r²SCAN", "starting_structure": "a calculated one from the Open Quantum Materials Database"}, "ground_state": {"method": "r²SCAN", "program": "dft", "energy_above_hull_meV_per_atom": 0, "magnetic_order": "antiferromagnetic", "kind_of_order_is_decided_in_this_method": false}, "notes_on_the_results": {"notes": ["With 2% less and more volume (steps of 0.02 in ln V), and the shape and atoms relaxed, in the same magnetic order, the pressure changes by +4.91 and −4.44 GPa, which is a bulk modulus of 234 GPa. Each 1% of volume changes a by 0.32% and c by 0.35%.", "The integral of the spin density's size, which is 0.62 μB per atom, changes by −5.16% when squeezed and by +5.51% when stretched, so d ln m/d ln V is 2.67.", "The remaining notes are on the crystal's structure and ground state.", "The magnetic order is undecided, since the lowest states are too close to rank with confidence."]}, "run_times": {"this_property": ["r²SCAN relaxation in a fixed cell, 5 runs (8 atoms, 864 k-points, spin-polarised): from 6 s (1 step) to 17 s (3 steps) on 16 vCPUs (AMD EPYC), summing to 51 s."]}}